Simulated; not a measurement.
{"formula": "Ta2FePtSn2", "space_group": "I-42d", "property": "Mössbauer parameters", "of": {"nucleus": "57Fe"}, "method": {"name": "r²SCAN", "program": "dft", "known_error": "In our tests its isomer shifts missed 37 measured ones by 0.07 mm/s on average, and its splittings were typically a quarter off, but far more in FeSi, FeP and FeSe and where d orbitals are nearly degenerate."}, "notes": ["The parameters are for atoms at rest. Velocities are for the γ ray of 14.41 keV. The splitting has the sign of eQVzz, for the excited level's tabulated quadrupole moment Q of +160 mb (Stone, IAEA, INDC(NDS)-0833, 2021).", "The isomer shift is against α-iron, at room temperature, from the density at the nucleus by a straight line that is fitted to the measured shifts of 37 sites.", "Spin–orbit coupling is left out, which can move the gradients at and beside Ta, Pt and Sn. In our tests it moved some heavy elements' by next to nothing, and Bi's in Bi₂Se₃ by over half.", "The remaining notes are on the crystal's structure and ground state.", "r²SCAN puts the magnetic metals Cr, Fe and Co too low in energy beside many of their compounds, so one that has been made can seem unstable, most of all where that element is among its competing phases.", "In an intermetallic compound, boride, carbide or silicide of a transition metal, the gap in r²SCAN can be too wide as well as too narrow."], "caution": "The crystal's structure or ground state is in some doubt; see the notes after the results.", "structure": {"cell": {"a": 6.107, "c": 12.094}, "sites": [["Ta", "8d", 0.2348, 0.25, 0.125], ["Fe", "4a", 0, 0, 0], ["Pt", "4b", 0, 0, 0.5], ["Sn", "8d", 0.7638, 0.25, 0.125]], "relaxed_in": "r²SCAN", "starting_structure": "a calculated one from the Open Quantum Materials Database"}, "values": {"sites": {"Fe": {"isomer_shift_mm_per_s": -0.07, "quadrupole_splitting_mm_per_s": 0.13, "Vzz_1e21_V_per_m2": 0.79, "asymmetry": 0, "Vzz_axis": "along c"}}}, "ground_state": {"method": "r²SCAN", "program": "dft", "energy_above_hull_meV_per_atom": 9, "magnetic_order": "none"}, "notes_on_the_results": {"notes": ["By Löwdin's projections, Fe's d orbitals hold 7.07 electrons, and dxy + dx²−y² − (dxz + dyz)/2 − dz² is +0.03, with z along the axis of Vzz. These counts move charge from anions to cations, so they compare only between sites with like neighbours, and to about 0.03 electron. A positive imbalance makes Vzz more positive, but uneven p orbitals, which aren't counted, often outweigh it.", "The remaining notes are on the crystal's structure and ground state.", "The crystal lies 9 meV per atom above another structure of this formula, one from our own calculations in space group R3m."]}, "run_times": {"this_property": ["r²SCAN single point with electric field gradients (12 atoms, 200 k-points): 24 s on 4 vCPUs (AMD EPYC).", "r²SCAN single point (12 atoms, 200 k-points): 28 s on 4 vCPUs (AMD EPYC).", "Together these used 3.5 vCPU-minutes."]}}